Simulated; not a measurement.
{"property": "capture of carriers at a defect's level", "host": "β-Ga₂O₃", "formula": "Ga2O3", "space_group": "C2/m", "defect": "In on a site of Ga next to N on a site of O", "symbol": "In_Ga–N_O", "level": "(+3/+2)", "lies_on": "site 1 of Ga's 2 kinds (4 O at a mean 1.84 Å in the crystal) and site 3 of O's 3 kinds (3 Ga at a mean 1.87 Å in the crystal)", "method": "Every value is calculated by DFT, and not measured, in our plane-wave PAW DFT code. Each is under its method's name: the screened hybrid HSE06; DD-r²SCAN, which is r²SCAN with a share of 1/ε∞ = 0.265 of unscreened exact exchange; the middle-range hybrid HISS; or plain r²SCAN, whose gap is too narrow. The cell has 170 sites, on r²SCAN's lattice, with one mean-value k-point and smooth cutoffs centred on 510 eV (HSE06 and HISS) and 540 eV (DD-r²SCAN and r²SCAN). Each charge's start came from a search of many sites, shapes and spins in r²SCAN and HSE06, on an earlier build. HSE06 relaxed those starts. To find two states that a downhill path joins, one charge's structure is then given the other charge and relaxed. Each method relaxed both states at those spins, and followed each along the line through the minima, with closed shells kept unpolarised. Lower electronic states were searched for at both minima's structures, and not at the other points. The points take a looser SCF tolerance than the default, which moved a test's energy by under 0.2 meV. Where the carrier leaves its orbital on the defect, the difference of the two curves is extended as a straight line. Levels have Kumagai and Oba's correction (Phys. Rev. B 89, 195205), and count from that method's own band edges. The ions beyond the cell are added, as a second vibration that a point charge displaces, to the relaxation energies, Huang–Rhys factors, light, barriers and cross-sections. Cross-sections follow Alkauskas, Yan and Van de Walle (Phys. Rev. B 90, 075202), on each method's anharmonic curves. All take HSE06's electron–phonon coupling with the bands within 26 meV of the edge, uncorrected for the cell's charge, and a point charge's Sommerfeld factor at HSE06's harmonic mean mass. That analysis is by our own code. There is no spin–orbit coupling, dispersion term, vibrational entropy or narrowing of the gap by vibrations.", "lab_check": {"result": "This kind missed most of the marks that were set before it was compared with measurements. Only its levels passed. The figures are HSE06's, mostly for Si, Ge and GaN, and no gate oxide or silicon nitride was checked.", "levels": "Passed in HSE06 and DD-r²SCAN, and missed in the other two. 55 of 57 were found, and missed by 0.13 eV on average (10% of the gap), and by up to 0.67. DD-r²SCAN's missed by 0.13, HISS's by 0.18 and r²SCAN's by 0.28. Differences within a host missed by 0.14 eV, which is 90% of their mean size, though those over 0.2 eV had the right sign in 93% of pairs. The only three in oxides (Ga₂O₃ and ZnO) were all about 0.4 eV too shallow (34 to 71% of their depth). HSE06's gaps of GaN and AlN are 8% too narrow, and the other hybrids' 5 to 16% too wide. Oxides' gaps may be further off.", "relaxation_energies": "Missed. 20 were too large by 0.17 eV on average (53% of the measured mean), as an offset and not a factor, and the other hybrids' were larger still. In GaN about 0.07 eV of that comes from how the measured ones are defined. Changes within a host were good to 28%, and those over 0.1 eV had the right sign in 96% of pairs. Ten phonon energies were 37% too low, largely as they leave out the ions beyond the cell.", "light": "Missed. All 16 energies were too low, by 0.45 eV on average (17%; DD-r²SCAN's missed by 12% and HISS's by 11%) and by up to 1.3 in ZnO, though changes over 0.2 eV within a host all had the right sign. Ten widths in GaN were within 11% on average, but their order was unreliable.", "cross_sections": "Missed badly. 30 of 44 got a value. The 16 that release under three times their relaxation energy were off by a median factor of 10, and by up to 10⁵. The other 14 were off by a median factor of about 6,000, and by up to 10¹⁰ or more, nearly all too low, as were all 7 at attractive centres.", "barriers": "Missed. The cross-sections' own had a value for only 11, which missed by 0.02 eV on average, or as much as their size. Of the 16 classical barriers on the curves, 8 were under 0.1 eV, and the rest were 0.12 to 2.3 eV. So a high barrier or a small cross-section here doesn't show that the real capture is slow."}, "known_error": "A random sample, of 69 levels of 25 defects, was repeated in HSE06 in a cell about twice as large, at one k-point. In gaps over 2 eV the levels moved by 0.3% of the gap on average, the relaxation energies by 1.5% of their mean and the barriers by 5% of theirs. In narrower gaps those were 1.3%, 7% and 27%, the last mostly in a few cases. Cross-sections typically moved under twofold, but at worst by over 10⁵ (in Ge). By the later, fuller set of those repeats, about one in nine distances between the minima, and one in seven Huang–Rhys factors, moved by 10% or more. Searching 26 crossings in all coordinates changed their barriers by about 20% of their mean, and lowered 5 by over 0.1 eV. In a small cell, VASP's HSE06 repeated 172 sums of the two relaxation energies to 0.3% of their mean in the wider gaps, and to 0.5% in the narrower. In one more it ended in another electronic state, and was 55% higher. A barrier that rests on an extended curve is rough. Searching 61 defects again, with three times the random moves, found a lower state at 7 of their 183 stable charges (4%).", "definitions": "Q is the mass-weighted distance along the straight line from the higher charge's minimum (x = 0) to the lower's (x = 1). A charge's relaxation energy is its energy at the other's structure above its own minimum. Its phonon energy is from the cell's curvature along Q about that minimum, and its Huang–Rhys factor counts the phonons in its relaxation. A barrier on the curves is the least classical energy at which the two states meet, with the carrier at its band's edge. Tunnelling or a crossing off the line can make a real activation energy far lower, and a repulsive centre's field adds to it. Marcus's is (released − λ)²/4λ, for the mean relaxation energy λ, where the two are within twofold. A capture is inverted if it releases more than the final charge's relaxation energy. Light's energies are vertical ones, between the level and that band's edge. They're given where they lie in the gap and both charges keep the carrier on the defect, and don't show that it glows. A width is at half height, for a Gaussian. It takes one vibration along the line for all those in the cell, and so is narrower than they would give wherever soft and stiff ones both take part. A cross-section is for direct capture by many phonons alone, into one final structure, and is the coefficient over √(3kT/m), with the density-of-states mass. It leaves out capture through excited or hydrogen-like states, other vibrations, Auger capture and light, so a real one can be far larger. The carrier is taken to be in its band, though many oxides trap holes by themselves. A host's atom between the sites, with an empty site beside it, has sometimes just swung aside by about 1 Å, with its bonds whole. A small v is a vacancy.", "notes_with_values_in_HSE06_unless_they_name_another_method": ["In this host HSE06 traps a hole with no defect, about 0.24 eV from its band's edge. So a defect binds one only by as much as its level is deeper than that.", "Some of these results are doubtful; see the notes after them."], "band_gap_eV": {"HSE06": 4.21, "DD-r²SCAN": 5.54, "HISS": 5.39, "r²SCAN": 3.02}, "level_above_valence_band_eV": {"HSE06": 1.7, "DD-r²SCAN": 2.27, "HISS": 2.28, "r²SCAN": 0.79}, "distance_between_the_minima_u½Å": {"HSE06": 3.92, "DD-r²SCAN": 3.75, "HISS": 3.72, "r²SCAN": 4.35}, "longest_move_of_an_atom_Å": {"HSE06": 0.25, "DD-r²SCAN": 0.24, "HISS": 0.24, "r²SCAN": 0.29}, "part_of_each_relaxation_energy_from_ions_beyond_the_cell_eV": 0.3, "states": [{"charge": 3, "net_spin_μB": 0, "structure_in_HSE06": "One O lies 0.85 Å from a 4-fold site of Ga, with 1 N at 1.20 Å, 1 In at 2.24 Å, 6 O at 2.59 to 3.16 Å and 4 Ga at 2.69 to 3.09 Å. One In lies between the sites, with 5 O at 1.92 to 2.24 Å. One N lies on a 3-fold site of O, with 1 O at 1.20 Å and 2 Ga at 2.03 to 2.04 Å. A 3-fold site of O is empty, 1.85 Å from the O, 2.81 Å from the In and 2.97 Å from the N. Of the host's other atoms, these have drawn together: Ga–O from 3.30 to 2.11 Å. Only an atom's twelve nearest neighbours are counted, and others may be as near as the last.", "relaxation_energy_eV": {"HSE06": 1.44, "DD-r²SCAN": 1.52, "HISS": 1.57, "r²SCAN": 1.23}, "phonon_energy_meV": {"HSE06": 26, "DD-r²SCAN": 28, "HISS": 28, "r²SCAN": 22}, "Huang_Rhys_factor": {"HSE06": 48.0, "DD-r²SCAN": 48.0, "HISS": 49.0, "r²SCAN": 46.0}}, {"charge": 2, "net_spin_μB": 1, "structure_in_HSE06": "One O lies 0.92 Å from a 4-fold site of Ga, with 1 N at 1.31 Å, 1 In at 2.09 Å, 6 O at 2.63 to 3.06 Å and 4 Ga at 2.65 to 2.97 Å. One In lies between the sites, with 5 O at 1.92 to 2.31 Å. One N lies on a 3-fold site of O, with 1 O at 1.31 Å and 2 Ga at 1.93 to 1.95 Å. A 3-fold site of O is empty, 1.64 Å from the O, 2.56 Å from the In and 2.91 Å from the N. Of the host's other atoms, these have drawn together: Ga–O from 3.30 to 2.09 Å. Only an atom's twelve nearest neighbours are counted, and others may be as near as the last.", "relaxation_energy_eV": {"HSE06": 1.49, "DD-r²SCAN": 1.56, "HISS": 1.59, "r²SCAN": 1.37}, "phonon_energy_meV": {"HSE06": 26, "DD-r²SCAN": 28, "HISS": 28, "r²SCAN": 22}, "Huang_Rhys_factor": {"HSE06": 50.0, "DD-r²SCAN": 49.0, "HISS": 49.0, "r²SCAN": 52.0}}], "electron_capture": {"reaction": "In_Ga–N_O(+3) + e⁻ → In_Ga–N_O(+2)", "centre": "attractive", "energy_released_eV": {"HSE06": 2.51, "DD-r²SCAN": 3.27, "HISS": 3.11, "r²SCAN": 2.23}, "barrier_rests_on_an_extended_curve_in": "DD-r²SCAN, HISS and r²SCAN", "Marcus's_barrier_eV": {"HSE06": 0.19, "DD-r²SCAN": 0.48, "HISS": 0.37, "r²SCAN": 0.17}, "emitted_light_eV": {"HSE06": 1.01, "DD-r²SCAN": 1.71, "HISS": 1.52, "r²SCAN": 0.86}, "its_width_at_0_K_eV": {"HSE06": 0.54, "DD-r²SCAN": 0.56, "HISS": 0.57, "r²SCAN": 0.5}, "absorbed_light_that_frees_the_carrier_eV": {"HSE06": 3.95, "DD-r²SCAN": 4.79, "HISS": 4.68}, "doubts_on_the_cross_section": "The coupling along the line is very weak, as it is where symmetry forbids it, so other vibrations, or a band just past the edge, may carry the capture. With the coupling at In_Ga–N_O(+3) instead, HSE06 gives 3.7e-19 cm². An attractive centre often captures much faster through its hydrogen-like states.", "direct_multiphonon_cross_section_at_300_K_cm²": {"HSE06": 3.4e-17, "DD-r²SCAN": 1.2e-20, "HISS": 1.9e-19, "r²SCAN": 1.1e-16}, "its_range_among_the_hybrids_in_decades": 3.5, "in_HSE06": {"coupling_eV_per_u½Å": 0.0037, "coupling_taken_at": "In_Ga–N_O(+2)", "Sommerfeld_factor_at_300_K": 23.0, "coefficient_at_300_K_cm³_per_s": 7.7e-10, "cross_section_cm²": {"150 K": 1.5e-17, "450 K": 7e-17}, "its_activation_energy_near_300_K_eV": 0.04}}, "hole_capture": {"reaction": "In_Ga–N_O(+2) + h⁺ → In_Ga–N_O(+3)", "centre": "repulsive", "energy_released_eV": {"HSE06": 1.7, "DD-r²SCAN": 2.27, "HISS": 2.28, "r²SCAN": 0.79}, "barrier_on_the_curves_eV": {"HSE06": 0.01, "HISS": 0.09, "r²SCAN": 0.05}, "Marcus's_barrier_eV": {"HSE06": 0.01, "DD-r²SCAN": 0.09, "HISS": 0.08, "r²SCAN": 0.05}, "emitted_light_eV": {"HSE06": 0.26, "DD-r²SCAN": 0.75, "HISS": 0.71}, "its_width_at_0_K_eV": {"DD-r²SCAN": 0.55, "HISS": 0.56}, "absorbed_light_that_frees_the_carrier_eV": {"HSE06": 3.19, "DD-r²SCAN": 3.83, "HISS": 3.87, "r²SCAN": 2.16}, "doubts_on_the_cross_section": "The coupling along the line is very weak, as it is where symmetry forbids it, so other vibrations, or a band just past the edge, may carry the capture. A point charge overstates the repulsion of so heavy or weakly screened a carrier.", "direct_multiphonon_cross_section_at_300_K_cm²": {"HSE06": "under 1e-24", "DD-r²SCAN": "under 1e-24", "HISS": "under 1e-24", "r²SCAN": "under 1e-24"}, "in_HSE06": {"coupling_eV_per_u½Å": 0.0013, "coupling_taken_at": "In_Ga–N_O(+3)", "Sommerfeld_factor_at_300_K": 2.8e-09}}, "agreement_between_methods": {"the_level_lies": {"in the gap's lower half": "HSE06, DD-r²SCAN, HISS and r²SCAN"}, "the_lower_barrier_on_the_curves_is": {"the hole's": "HSE06, DD-r²SCAN, HISS and r²SCAN"}, "the_electron's_capture_is": {"inverted": "HSE06, DD-r²SCAN, HISS and r²SCAN"}, "the_hole's_capture_is": {"inverted": "HSE06, DD-r²SCAN and HISS", "not inverted": "r²SCAN"}, "range_of_λ_among_the_hybrids_as_percent_of_its_mean": 8}, "atoms_in_HSE06": {"orbital_that_takes_the_carrier": "By Löwdin's projections at x = 0.5 and one k-point, which can make like atoms differ, it has 55% on N1 (mostly p) and 33% on O1 (mostly p), and 0% on the half of the atoms that is furthest from the defect.", "bonds_and_near_distances_that_change_most_Å_from_+3_to_+2": ["O5–In1 2.158 → 2.309", "O1–In1 2.236 → 2.089", "Ga4–O5 2.227 → 2.111", "O1–N1 1.199 → 1.313", "Ga4–O4 2.342 → 2.238", "N1–Ga2 2.041 → 1.949"], "columns": "atom | place at x = 0, in Å from the defect's middle | move to x = 1, in Å | moments at x = 0 and 1, in μB | Bader charges likewise", "nearest_atoms": ["O1 | 0.36 -0.28 0.17 | 0.10 0.19 0.06 | 0.00 0.31 | -0.54 -0.72", "In1 | -1.71 0.14 -0.57 | 0.22 0.07 0.11 | 0.00 0.01 | 1.93 1.96", "N1 | 0.73 -1.42 0.24 | 0.04 0.06 -0.05 | 0.00 0.57 | -0.09 -0.53", "O2 | -0.68 0.04 -2.19 | -0.17 -0.01 -0.08 | 0.00 0.00 | -1.28 -1.30", "O3 | -2.00 0.04 1.40 | -0.01 -0.01 0.05 | 0.00 0.00 | -1.31 -1.31", "Ga1 | 2.74 -1.49 0.52 | -0.06 -0.01 -0.03 | 0.00 0.02 | 2.00 1.99", "Ga2 | -0.44 -3.04 -0.15 | 0.07 0.13 0.01 | 0.00 0.03 | 1.91 1.90", "O4 | -3.27 1.53 -0.69 | 0.06 -0.04 0.03 | 0.00 0.00 | -1.33 -1.34", "O5 | -3.23 -1.39 -0.67 | 0.06 0.03 0.03 | 0.00 0.00 | -1.34 -1.34", "Ga3 | 2.77 1.53 0.54 | -0.04 -0.04 -0.01 | 0.00 0.00 | 2.01 2.02", "Ga4 | -3.96 -0.01 0.92 | 0.06 -0.01 -0.10 | 0.00 0.00 | 2.01 2.02"]}, "curves_in_HSE06": {"columns": "x | Q in u½Å | the cell's energy in eV above its own minimum, of In_Ga–N_O(+3) | of In_Ga–N_O(+2). Brackets mark a point that the curve leaves out, as one charge's electrons are changing their state there or before it, and a dash one that wasn't obtained.", "points": ["-1.40 | -5.47 | 2.600 | –", "-1.03 | -4.05 | 1.406 | –", "-0.69 | -2.69 | 0.609 | (2.881)", "-0.34 | -1.34 | 0.148 | 2.133", "0.00 | 0.00 | 0.000 | 1.196", "0.25 | 0.98 | 0.075 | 0.677", "0.50 | 1.96 | 0.295 | 0.303", "0.75 | 2.94 | 0.653 | 0.077", "1.00 | 3.92 | 1.140 | 0.000", "1.34 | 5.24 | 1.990 | 0.145", "1.69 | 6.61 | 3.057 | 0.608", "2.03 | 7.97 | (4.259) | 1.407", "2.39 | 9.38 | (5.607) | 2.605"]}, "host_crystal": {"primitive_cell_Å": ["0.0000 3.0398 0.0000", "-1.3888 0.0000 5.6410", "6.1283 -1.5199 0.0022"], "supercell_matrix": [[-2, -2, -1], [-4, 1, 0], [1, -1, -2]], "nearest_image_Å": 12.6, "means_over_directions_in_r²SCAN": {"optical_permittivity": 3.78, "static_permittivity": 11.0, "mean_longitudinal_optical_phonon_meV": 80}, "masses_of_one_band_and_valley_in_HSE06": {"electron": {"density_of_states": 0.27, "harmonic_mean": 0.27}, "hole": {"density_of_states": 3.7, "harmonic_mean": 3.6}}}, "notes_on_the_results": {"notes_with_values_in_HSE06_unless_they_name_another_method": ["In In_Ga–N_O(+3), In has left its site.", "In_Ga–N_O(+3) is never the lowest charge (a negative U), by at least 0.10 eV: +4 and +1 are equal at 0.55 eV from the valence band's edge, though their lowest states and its own aren't all on one kind of site.", "At its own structure In_Ga–N_O(+3) has a lower electronic state than the one whose values are given: by 0.05 eV in DD-r²SCAN (net spin 0 μB).", "At the other charge's structure In_Ga–N_O(+3) has a lower electronic state than the one whose values are given: by 0.09 eV in DD-r²SCAN (net spin 0 μB).", "This In_Ga–N_O(+2) lies 1.06 eV above the lowest that was found at that charge, which lies on site 2 of Ga's 2 kinds (6 O at a mean 2.00 Å in the crystal) and site 3 of O's 3 kinds (3 Ga at a mean 1.87 Å in the crystal). The level between the two charges' lowest states, which needs a change of site, is at 0.64 eV from the valence band's edge.", "In In_Ga–N_O(+2), In has left its site.", "In_Ga–N_O(+2) is never the lowest charge (a negative U), by at least 0.19 eV: +4 and +1 are equal at 0.55 eV from the valence band's edge, though their lowest states and its own aren't all on one kind of site.", "In the search for starts this pair at +3 and +2 lay above its separated parts at every Fermi level, so there it isn't bound, and would last only while they can't move."]}, "run_times": ["HSE06 relaxation and search for lower electronic states in our DFT code, 4 runs (170 atoms): 30 to 71 s each on one H100.", "HSE06 in our DFT code: both charges' relaxations, the points of both curves, and the searches for lower electronic states (170 atoms): 281 s on one H100.", "HSE06 relaxation of the perfect supercell, and band edges in the primitive cell, in our DFT code (170 atoms): 19 s on one H200.", "HSE06 electron–phonon couplings with the band edges in our DFT code (170 atoms): 168 s on one H100.", "DD-r²SCAN in our DFT code: both charges' relaxations, the points of both curves, and the searches for lower electronic states (170 atoms): 570 s on one H100.", "DD-r²SCAN relaxation of the perfect supercell, and band edges in the primitive cell, in our DFT code (170 atoms): 17 s on one H200.", "HISS in our DFT code: both charges' relaxations, the points of both curves, and the searches for lower electronic states (170 atoms): 318 s on one H100.", "HISS relaxation of the perfect supercell, and band edges in the primitive cell, in our DFT code (170 atoms): 51 s on one H200.", "r²SCAN in our DFT code: both charges' relaxations, the points of both curves, and the searches for lower electronic states (170 atoms): 1,921 s on 32 vCPUs (Intel Xeon 6975P-C).", "r²SCAN relaxation of the perfect supercell, and band edges in the primitive cell, in our DFT code (170 atoms): 20 s on 32 vCPUs (AMD EPYC)."]}